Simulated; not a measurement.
{"formula": "Ca2Pt4Ge3Bi", "space_group": "P-4m2", "property": "relaxed structure and formation energy", "method": {"name": "r²SCAN", "program": "dft", "known_error": "On alloys and other crystals with few anions or none in our tests, it missed measured formation enthalpies by 0.05 eV per atom and volumes by 1.5% on average. Its competing phases and elements may have used any of our builds. Put on one zero, their energies agreed within 0.13 meV per atom in nine of ten, but about one magnetic run in fifty ended in another state."}, "notes": ["A learned potential took the relaxation's first steps, and DFT finished it. No distortion of lower symmetry was looked for, except any that an order of spins or orbitals brings, so the crystal may be unstable against one.", "The values with spin–orbit coupling rest on a further run, with no atom moved. All the others leave it out. In our tests on four compounds of Pb, formation energies lay 0.12 eV per atom below measured enthalpies on average without the coupling, and 0.03 below with it.", "The hull is built from a list of measured and predicted phases of these elements, in the same method. Most of those were relaxed by a learned potential and then loosely by DFT, which in a few left the potential's cell as it was.", "In our tests the cohesive energies of 22 transition metals missed by 0.4 eV per atom on average, and a compound carries its elements' errors in proportion.", "Without spin–orbit coupling, which lowers free atoms of Tl, Pb, Bi and Po, the cohesive energy is too high.", "The states at the Fermi level are averaged over about 0.1 eV.", "A label such as Pt1 counts that element's sites, in the structure's order.", "Our list of phases has no other structure of this formula, so none was compared."], "structure": {"cell": {"a": 4.366, "c": 10.634}, "sites": [["Ca", "2g", 0, 0.5, 0.2352], ["Pt", "1a", 0, 0, 0], ["Pt", "1b", 0.5, 0.5, 0], ["Pt", "2g", 0, 0.5, 0.655], ["Ge", "1c", 0.5, 0.5, 0.5], ["Ge", "2g", 0, 0.5, 0.881], ["Bi", "1d", 0, 0, 0.5]], "relaxed_in": "r²SCAN", "before_relaxation": {"source": "a calculated one from the Alexandria database", "space_group": "P-4m2", "cell": {"a": 4.419, "c": 10.67}, "sites": [["Ca", "2g", 0, 0.5, 0.2338], ["Pt", "1a", 0, 0, 0], ["Pt", "1b", 0.5, 0.5, 0], ["Pt", "2g", 0, 0.5, 0.6545], ["Ge", "1c", 0.5, 0.5, 0.5], ["Ge", "2g", 0, 0.5, 0.8818], ["Bi", "1d", 0, 0, 0.5]]}}, "values": {"formation_energy_eV_per_atom": -0.713, "energy_above_hull_meV_per_atom": 88, "cohesive_energy_eV_per_atom": 4.79, "band_gap_eV": 0.0, "states_at_fermi_level_per_eV_per_atom": 0.45, "unenhanced_sommerfeld_coefficient_mJ_per_K2_per_mol_of_atoms": 1.05, "density_g_per_cm3": 10.55, "volume_Å3_per_atom": 20.27, "magnetic_order": "none", "formation_energy_with_spin_orbit_eV_per_atom": -0.671, "band_gap_with_spin_orbit_eV": 0.0, "states_at_fermi_level_with_spin_orbit_per_eV_per_atom": 0.45, "dimensions_of_bonding": 3, "is_polar": false, "nearest_neighbours_Å": {"Pt–Ge": 2.4, "Pt–Bi": 2.74, "Ca–Pt": 3.3}, "neighbours": {"Ca": "8 Pt (4 at 3.30 and 4 at 3.32 Å), 6 Ge (4 at 3.33 and 2 at 3.56 Å) and 2 Bi at 3.56 Å [1 more Ge at 3.77 Å]", "Pt1 and Pt2": "4 Ge at 2.52 Å, 4 Pt at 3.09 Å and 4 Ca at 3.32 Å", "Pt3": "3 Ge (1 at 2.40 and 2 at 2.74 Å), 2 Bi at 2.74 Å and 4 Ca at 3.30 Å", "Ge1": "4 Pt at 2.74 Å, 4 Bi at 3.09 Å and 4 Ca at 3.56 Å [distorted cuboctahedron]", "Ge2": "5 Pt (1 at 2.40 and 4 at 2.52 Å) and 4 Ca at 3.33 Å [1 more Ca at 3.77 Å]", "Bi": "4 Pt at 2.74 Å, 4 Ge at 3.09 Å and 4 Ca at 3.56 Å [distorted cuboctahedron]"}, "shortest_distances_of_other_pairs_Å": {"Ge–Ge": 3.99}, "lowest_mixture_of_other_formulas": [{"formula": "CaPt2Ge2", "space_group": "P2_1/c", "share_of_atoms": 0.75, "formation_energy_eV_per_atom": -0.848, "structure_is_from": "OQMD"}, {"formula": "PtBi2", "space_group": "Pbca", "share_of_atoms": 0.1, "formation_energy_eV_per_atom": -0.276, "structure_is_from": "the Materials Project"}, {"formula": "CaPtBi", "space_group": "Pnma", "share_of_atoms": 0.1, "formation_energy_eV_per_atom": -0.868, "structure_is_by_analogy": true}, {"formula": "CaPt2", "space_group": "Fd-3m", "share_of_atoms": 0.05, "formation_energy_eV_per_atom": -1.024, "structure_is_from": "the Materials Project"}], "energy_above_that_mixture_meV_per_atom": 88}, "notes_on_the_results": {"notes": ["The formation energy is relative to fcc Ca, fcc Pt, diamond Ge and rhombohedral Bi.", "No lower state came from starting with parallel or opposed spins."]}, "run_times": {"relaxation_and_ground_state": ["The learned potential PET-MAD, first guess at the structure, which DFT may not use (10 atoms): 13 s on 4 vCPUs (AMD EPYC).", "r²SCAN single point, 11 runs (10 atoms): from 14 s (75 k-points, spin-polarised) to 53 s (192 k-points, spin-polarised, light settings) on 4 vCPUs (Intel Xeon), summing to 6.6 min.", "r²SCAN single point, 2 runs (20 atoms, spin-polarised, light settings): 13 s (98 k-points) and 25 s (96 k-points) on 16 vCPUs.", "r²SCAN relaxation (10 atoms, 196 k-points, 7 steps): 19 s on 16 vCPUs (Intel Xeon).", "r²SCAN single point with band energies (10 atoms, 256 k-points, bands at 121 k-points): 19 s on 16 vCPUs (Intel Xeon).", "r²SCAN single point with density of states (10 atoms, 147 k-points, 1,176-point k-mesh for the density of states): 11 s on 16 vCPUs (AMD EPYC).", "r²SCAN+SOC single point with density of states (10 atoms, 147 k-points, 1,176-point k-mesh for the density of states): 38 s on 16 vCPUs (AMD EPYC).", "Together these used 61 vCPU-minutes."]}}